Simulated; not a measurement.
{"formula": "Mg3Rh2In2", "space_group": "R-3m", "property": "orbital make-up of the electronic states", "method": {"name": "r²SCAN, with Löwdin's projections of the states", "program": "our DFT code", "known_error": "In our tests on 61 crystals, our DFT code and VASP agreed within 0.05 eV on a centre and 1 point on a share nine times in ten, but another choice of orbitals often changes a share by 10 to 60% of itself, and typically moves a centre by 0.1 eV, or by 0.3 for an early metal's d and 0.7 for a metal's p."}, "notes": ["Our DFT code projects the states on free atoms' orbitals, made orthogonal by Löwdin's method, and our own script averages over energy, so counts and shares are approximate.", "A shell's centre is the mean energy of the middle 80% of its filled states, over all its element's atoms, and its marks are the means around their 10% and 90% points. Its count includes its share of the bonds, so a formally empty shell has one too.", "Energies are from the Fermi level, and states are counted down to −12 eV, or −17 for In 5s and In 5p. A shell may have gaps between its marks, so its centre is a mean and needn't be a level. Weight in a distant band can pull a mark far out, and the centre too.", "Densities of states are of both spins, and are converged to about 5%, except beside narrow peaks and in dips. Those at the Fermi level are averaged over about 0.1 eV, so beside a steep edge they take in its tail.", "The rest of the states lies in shells that aren't named, such as most elements' outer s, or in no orbital, as between the atoms. Most metals' empty p shells aren't projected on, so their neighbours' counts and shares take in part of that weight.", "These states are calculated without spin–orbit coupling, which would split In 5p."], "values": {"filled_shells": {"Rh 4d": {"electrons_per_atom": 8.7, "centre_eV": -2.23, "lower_mark_eV": -3.7, "upper_mark_eV": -1.2}, "In 5s": {"electrons_per_atom": 1.4, "centre_eV": -6.12, "lower_mark_eV": -7.9, "upper_mark_eV": -2.5}, "In 5p": {"electrons_per_atom": 2.7, "centre_eV": -2.97, "lower_mark_eV": -5.6, "upper_mark_eV": -0.5}}, "states_at_the_fermi_level_per_eV_per_atom": 0.43, "mean_states_per_eV_per_atom_in_ranges_from_the_fermi_level": {"−1.5 to 0 eV": 0.45, "−0.3 to 0 eV": 0.44, "0 to 0.3 eV": 0.41, "0 to 1.5 eV": 0.3}, "shares_at_the_fermi_level_percent": {"Rh 4d": 41, "In 5p": 40, "In 5s": 4, "the rest": 15}, "states_at_the_fermi_level_per_eV_per_atom_of_its_element": {"Rh 4d": 0.62, "In 5s": 0.064, "In 5p": 0.6}}, "structure": {"cell": {"a": 4.614, "c": 20.898}, "sites": [["Mg", "3a", 0, 0, 0], ["Mg", "6c", 0, 0, 0.1385], ["Rh", "6c", 0, 0, 0.2681], ["In", "6c", 0, 0, 0.4037]], "relaxed_in": "r²SCAN", "starting_structure": "a calculated one from the Open Quantum Materials Database"}, "ground_state": {"method": "r²SCAN", "program": "our DFT code", "energy_above_hull_meV_per_atom": 20, "magnetic_order": "none"}, "notes_on_the_results": {"notes": ["Within 1.5 eV of the Fermi level the density of states, per eV and atom and averaged over about 0.1 eV, is highest (1.01) at the lower end of that range. Within 1.5 eV of the Fermi level it is lowest (0.20) at +1.20 eV."]}, "run_times": {"this_property": ["Our DFT code, r²SCAN single point with density of states (7 atoms, 9×9×9 k-mesh, 17×17×17 k-mesh for the density of states): 19 s on 16 vCPUs (AMD EPYC)."]}}